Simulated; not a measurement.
{"formula": "Ba2CuZn", "space_group": "Amm2", "property": "relaxed structure and formation energy", "method": {"name": "r²SCAN", "program": "dft", "known_error": "On alloys and other crystals with few anions or none in our tests, it missed measured formation enthalpies by 0.05 eV per atom and volumes by 1.5% on average. Its competing phases and elements may have used any of our builds. Put on one zero, their energies agreed within 0.13 meV per atom in nine of ten, but about one magnetic run in fifty ended in another state."}, "notes": ["DFT took every step of the relaxation. No distortion of lower symmetry was looked for, except any that an order of spins or orbitals brings, so the crystal may be unstable against one.", "The hull is built from a list of measured and predicted phases of these elements, in the same method. Most of those were relaxed by a learned potential and then loosely by DFT, which in a few left the potential's cell as it was.", "In our tests the cohesive energies of 22 transition metals missed by 0.4 eV per atom on average, and a compound carries its elements' errors in proportion.", "The states at the Fermi level are averaged over about 0.1 eV.", "A label such as Ba1 counts that element's sites, in the structure's order.", "The formation energy is relative to bcc Ba, fcc Cu and hcp Zn."], "values": {"formation_energy_eV_per_atom": -0.068, "energy_above_hull_meV_per_atom": 56, "cohesive_energy_eV_per_atom": 2.43, "band_gap_eV": 0.0, "states_at_fermi_level_per_eV_per_atom": 0.78, "unenhanced_sommerfeld_coefficient_mJ_per_K2_per_mol_of_atoms": 1.84, "density_g_per_cm3": 4.81, "volume_Å3_per_atom": 34.82, "magnetic_order": "none", "dimensions_of_bonding": 3, "is_polar": true, "nearest_neighbours_Å": {"Cu–Zn": 2.56, "Ba–Cu": 3.29, "Ba–Zn": 3.37}, "neighbours": {"Ba1": "3 Cu (2 at 3.29 and 1 at 4.17 Å) and 4 Zn at 3.47 Å", "Ba2": "3 Zn (2 at 3.37 and 1 at 4.06 Å) and 4 Cu at 3.51 Å", "Cu": "2 Zn at 2.56 Å (126° apart) and 7 Ba (2 at 3.29, 4 at 3.51 and 1 at 4.17 Å)", "Zn": "2 Cu at 2.56 Å (126° apart) and 7 Ba (2 at 3.37, 4 at 3.47 and 1 at 4.06 Å)"}, "lowest_mixture_of_other_formulas": [{"formula": "Ba2Zn", "space_group": "I4/mmm", "share_of_atoms": 0.5, "formation_energy_eV_per_atom": -0.149, "structure_is_from": "the Materials Project"}, {"formula": "BaCu2Zn", "space_group": "R-3m", "share_of_atoms": 0.333, "formation_energy_eV_per_atom": -0.129, "structure_is_from": "Alexandria"}, {"formula": "BaCu", "space_group": "P6_3/mmc", "share_of_atoms": 0.167, "formation_energy_eV_per_atom": -0.039, "structure_is_from": "the Materials Project"}], "energy_above_that_mixture_meV_per_atom": 56}, "structure": {"cell": {"a": 4.577, "b": 4.701, "c": 12.946}, "sites": [["Ba", "2a", 0, 0, 0], ["Ba", "2b", 0.5, 0, 0.2744], ["Cu", "2a", 0, 0, 0.6776], ["Zn", "2b", 0.5, 0, 0.5883]], "relaxed_in": "r²SCAN", "before_relaxation": {"source": "a calculated one from the Alexandria database", "space_group": "Amm2", "cell": {"a": 4.669, "b": 4.769, "c": 12.529}, "sites": [["Ba", "2a", 0, 0, 0], ["Ba", "2b", 0.5, 0, 0.2801], ["Cu", "2a", 0, 0, 0.6854], ["Zn", "2b", 0.5, 0, 0.5877]]}}, "notes_on_the_results": {"notes": ["Another structure of this formula, one from OQMD in space group P6_3/mmc, lies 49 meV per atom below the crystal. That structure has a formation energy of −0.118 eV per atom and 37.9 Å³ per atom, and is listed with 8 atoms in its primitive cell. On its own mesh of k-points, that structure's gap is zero in r²SCAN.", "No lower state came from starting with parallel or opposed spins."]}, "run_times": {"relaxation_and_ground_state": ["The learned potential PET-MAD, first guess at the structure, which DFT may not use (4 atoms): 12 s on 4 vCPUs (Intel Xeon).", "r²SCAN single point, 22 runs: from 7 s (4 atoms, 240 k-points, light settings) to 3.0 min (8 atoms, 108 k-points, spin-polarised, light settings) on 4 vCPUs (Intel Xeon), summing to 16 min.", "r²SCAN single point, 2 runs (8 atoms, 144 k-points, spin-polarised, light settings): 22 to 63 s each on 16 vCPUs (Intel Xeon).", "r²SCAN relaxation, 3 runs (4 atoms): from 30 s (1,600 k-points, 5 steps) to 2.2 min (1,500 k-points, spin-polarised, 5 steps) on 16 vCPUs (Intel Xeon), summing to 3.4 min.", "r²SCAN relaxation, 2 runs (4 atoms): 9 s (120 k-points, 4 steps) and 63 s (256 k-points, 8 steps) on 4 vCPUs (Intel Xeon).", "r²SCAN single point with band energies (4 atoms, 336 k-points, bands at 257 k-points): 22 s on 4 vCPUs (Intel Xeon).", "Together these used 2.5 vCPU-hours."]}}